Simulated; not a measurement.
{"formula": "CaU2Si2O10(OH)2·5H2O", "space_group": "P2_1", "property": "refractive index and optical absorption", "method": {"name": "r²SCAN by independent particles, moved to HSE06's gap, without excitons, local fields, phonons or spin–orbit coupling", "program": "dft", "known_error": "In our tests on 54 crystals with direct gaps over 1.2 eV, it missed the refractive index measured below the gap by 3% on average, while Abbe numbers were about a quarter too high, and absorption near the edge was often only half the measured."}, "notes": ["The onsets share the error of HSE06's gap.", "Coordinates of k are in the reciprocal axes of the conventional cell.", "The remaining notes are on the crystal's structure and ground state.", "Where empty 5f levels set the gap, that in r²SCAN can be far narrower than a hybrid functional's, and we haven't tested it against measurement.", "With spin–orbit coupling a gap in r²SCAN is usually too narrow, so it needn't be nearer the real one than the gap without."], "caution": "Some of these results are doubtful; see the notes after them.", "structure": {"cell": {"a": 6.676, "b": 7.012, "c": 15.833, "beta": 97.88}, "sites": [["Ca", "2a", 0.2319, 0.0024, 0.2322], ["U", "2a", 0.3637, 0.1107, 0.9937], ["U", "2a", 0.3655, 0.0444, 0.4952], ["H", "2a", 0.03, 0.674, 0.3404], ["H", "2a", 0.0322, 0.4772, 0.6279], ["H", "2a", 0.0761, 0.6656, 0.1218], ["H", "2a", 0.1485, 0.6739, 0.8231], ["H", "2a", 0.1843, 0.4194, 0.7095], ["H", "2a", 0.1765, 0.8889, 0.71], ["H", "2a", 0.2147, 0.5722, 0.1972], ["H", "2a", 0.2647, 0.4039, 0.3061], ["H", "2a", 0.2837, 0.9401, 0.7999], ["H", "2a", 0.4198, 0.2628, 0.7932], ["H", "2a", 0.4332, 0.2432, 0.6959], ["H", "2a", 0.4583, 0.3511, 0.2652], ["Si", "2a", 0.1578, 0.5459, 0.4674], ["Si", "2a", 0.1582, 0.6098, 0.9628], ["O", "2a", 0.026, 0.0374, 0.477], ["O", "2a", 0.0276, 0.1134, 0.9826], ["O", "2a", 0.0407, 0.4279, 0.6869], ["O", "2a", 0.0672, 0.6035, 0.8603], ["O", "2a", 0.0769, 0.5502, 0.3639], ["O", "2a", 0.1516, 0.6928, 0.1782], ["O", "2a", 0.2642, 0.8363, 0.7583], ["O", "2a", 0.3105, 0.3464, 0.256], ["O", "2a", 0.3124, 0.3662, 0.482], ["O", "2a", 0.3147, 0.4351, 0.9901], ["O", "2a", 0.3146, 0.7197, 0.4956], ["O", "2a", 0.3147, 0.7879, 0.9805], ["O", "2a", 0.357, 0.026, 0.3799], ["O", "2a", 0.357, 0.1209, 0.8777], ["O", "2a", 0.375, 0.0936, 0.1091], ["O", "2a", 0.3807, 0.0656, 0.6103], ["O", "2a", 0.4424, 0.3356, 0.7426]], "relaxed_in": "r²SCAN", "starting_structure": "a calculated one from the Materials Project"}, "values": {"refractive_index_at_long_wavelengths": 1.68, "electronic_permittivity": 2.83, "refractive_index_at_589_nm": 1.71, "refractive_index_at_589_nm_by_polarisation": {"at 4° from a": 1.69, "along b": 1.7, "nearly perpendicular to the ab plane": 1.75}, "birefringence_at_long_wavelengths": 0.075, "birefringence_at_589_nm": 0.066, "abbe_number": 32, "onset_of_direct_absorption_at_1_per_μm_eV": 4.26, "onset_above_band_gap_eV": 0.29, "onset_of_direct_absorption_at_10_per_μm_eV": 4.33, "direct_absorption_at_589_nm_per_μm": 0, "efficiency_of_an_ideal_solar_cell_0.5_μm_thick_by_direct_absorption_percent": 0.0}, "ground_state": {"method": "r²SCAN", "program": "dft", "energy_above_hull_meV_per_atom": 0, "magnetic_order": "none"}, "notes_on_the_results": {"notes": ["Every transition is moved up by 1.61 eV, which makes the least direct gap 4.00 eV, as in HSE06. The band gap in HSE06 is 3.97 eV, and without phonons nothing is absorbed between the two.", "The transition across r²SCAN's least direct gap, at the zone-boundary point k = (0.5, 0, 0), is forbidden or nearly so: its Kane energy 2|p|²/m is under 0.01 eV. The first transition at that point whose mean Kane energy is 1 eV or more lies 0.31 eV higher.", "Some polarisation reaches 1 per μm at 4.24 eV, and at 5.31 eV all of them do, a spread of 1.07 eV. The first polarisation lies along b and the last at 3° from c, 90° apart.", "Up to 11 eV, the mean ε₂, smoothed by 0.1 eV, has peaks of 1.6 at 4.9 eV and 1.7 at 8.8 eV.", "With an empty 5f shell, the real absorption can begin far under HSE06's gap. UO₃'s begins about 1 eV under it (Wei et al., Chem. Sci. 16, 6744, 2025), and uranyl salts absorb from 2.5 eV (Skrodzki et al., Sci. Rep. 8, 11629, 2018), though our HSE06 gives UO₂F₂ a gap of 5.0 eV. If p, d or f levels of uranium form a band edge, spin–orbit coupling mixes them, which can brighten a weak or forbidden transition, though not one that parity forbids, and can shrink the spread between polarisations. r²SCAN misplaces the f levels of uranium, so the transitions from or to them are unreliable.", "Spin–orbit coupling, which is left out, narrows the least direct gap by 0.25 eV, and may move the onsets by as much.", "A uranyl group also absorbs light from about 2.5 eV (Skrodzki et al., 2018, Sci. Rep. 8, 11629), by an excitation within the group, which a band gap leaves out.", "The remaining notes are on the crystal's structure and ground state.", "The ground state's band edges weren't searched for again with spin–orbit coupling, so its gap with that may be too wide."]}, "run_times": {"this_property": ["HSE06 single point with band energies (68 atoms, 18 k-points, bands at 6 k-points): 9.7 min on 32 vCPUs (AMD EPYC).", "r²SCAN single point with independent-particle optics (68 atoms, 24 k-points, 390 bands, k·p interpolation between the k-points): 2.2 min on 16 vCPUs (AMD EPYC).", "r²SCAN single point with independent-particle optics (68 atoms, 24 k-points, 1 k-point for the optics, 148 empty bands): 81 s on 16 vCPUs (AMD EPYC).", "Together these used 6.1 vCPU-hours."]}}